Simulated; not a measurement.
{"material": "amorphous SiO₂/largely crystalline HfO₂ with an oxide layer of Th, at 3.6×10¹⁴ cations/cm²", "family": "thinner and thicker dipole layers between amorphous silica and largely crystalline hafnia", "design": {"dopant": "Th", "codopant": null, "share": 50, "cations": 4}, "added_cations_1e14_per_cm2": {"Th": 3.63}, "method": "Learned potentials made this structure. NEP89 quenched the two films, and PET-MAD relaxed them, and then, with every mass set to 25 u, melted the middle of the stack at 5000 K, held it at 3200 K for 4.5 ps, cooled it to 1400 K in 9 ps and then to 100 K, and relaxed it. r²SCAN at 500 eV (PAW, Γ point, dipole correction) then relaxed it for up to 12 steps, towards 0.12 eV/Å. Atoms tagged 0 stayed where the potentials put them, and those tagged 2 moved as one body. The undoped stacks' and crystalline oxides' values were calculated beforehand in the DFT code, with the same PAW files. A threshold shift is the vacuum step of a blank, which is the same stack with a layer of HfO₂, less this stack's. The blank's layer has as many cations as this one. What HSE06 adds to the blank is taken from a blank with eight. No cell was tested for whether bonds still join the silica to the hafnia.", "check_against_measurements": "At this dose the method failed its check. With La, Al and Y, mean shifts from the blank were 0.165 V off, where predicting no shift gives 0.166, though the three came out in the measured order. From the stack with no layer, which wasn't the check's zero, they were 0.05 V off. The measured values were interpolated or scaled from other doses, and the other elements and quantities are unchecked at this one. No measured shift was compared for Th.", "limits": "There is no silicon channel, gate metal or fixed charge, and the layer was put at the interface by hand. The potentials have no explicit long-range electrostatics. PET-MAD's energies favour large dipoles more than r²SCAN's do, so it probably exaggerates differences between layers. The slab's free faces can set its gap. The melt's height is fixed by an assumed volume for each oxide, which the added thickness mostly repeats.", "note": "This is one small glass. Its step scatters from glass to glass by 0.6 to 1.2 V, depending on the layer, so only the mean of many is a prediction. A state's shares are as the DFT code divides it among the atoms, and another division would give other shares.", "zero_of_the_shifts": "The blank only adds HfO₂ to HfO₂, which should shift nothing, yet its vacuum step lies 0.21 ± 0.05 V from that of the stack with no layer, for an unknown cause. So the zero of these shifts is unsure by about that much, and those from the blank were mostly more negative than the measured ones.", "threshold_shift_of_all_cells_V": {"mean": -0.391, "standard_error": 0.071, "cells": 128, "mean_from_the_stack_with_no_layer": -0.178}, "r2SCAN": {"vacuum_step_hafnia_less_silica_eV": -0.613, "slab_gap_eV": 4.075, "highest_filled_state_shares": {"Si": 0.0, "O": 0.95, "Hf": 0.05, "Th": 0.0}, "lowest_empty_state_shares": {"Si": 0.06, "O": 0.48, "Hf": 0.11, "Th": 0.36}, "threshold_shift_V": -0.788, "largest_force_left_eV_per_angstrom": 0.117, "dopants": {"Th": {"effective_coordination_number": 5.82, "oxygen_bond_angstrom": 2.354, "share_of_its_oxygens_on_Si": 0.59, "share_of_its_oxygens_on_Hf": 0.68}}, "Si_O_Si_bridges": 39, "oxygens_on_one_Si": 18, "O_O_bonds": 0}, "structure_from_the_learned_potentials": {"cell_angstrom": [10.5, 10.5, 28.0], "elements": "Si O O Si Si Si Si O O Si Si O Si O O O O O O Si O O Si O O O O Si O Si O Si O O O O O O Si O O O Si O Si O Si Si O Si O Si Si O O Si O O O O O O O Si O Si O O O O O O O O O Hf Hf Hf O O O Hf O Hf O Hf O Hf Hf Hf O O O Hf O O Hf Hf O O Hf Hf O O O Hf O O Hf O O Hf O O O O O Hf Hf O O Hf O O Hf O O Hf Hf O O O O O O O O O O O Hf O O O Th Th O O O O Th O Th O O O", "tags": "000110000011010101110110011001011111011101001111100011011110010010101010121212222212222122112112112121211122111211212122112212222111211211211122111111111111", "positions_angstrom": [[0.76, 0.581, 5.833], [4.452, 4.374, 7.999], [8.65, 3.185, 6.722], [3.422, 3.635, 12.101], [9.881, 4.63, 10.479], [4.683, 7.5, 6.533], [5.706, 1.906, 5.926], [0.191, 9.733, 6.54], [2.17, 0.05, 5.181], [8.631, 1.666, 6.133], [6.293, 7.005, 10.51], [4.717, 7.161, 10.222], [9.533, 9.768, 7.682], [7.941, 8.912, 14.419], [4.379, 6.017, 5.92], [0.119, 3.305, 10.982], [1.183, 1.844, 6.758], [1.04, 0.774, 15.525], [8.577, 4.762, 11.368], [6.2, 1.449, 18.04], [5.341, 3.475, 5.661], [5.972, 10.454, 9.337], [7.587, 5.129, 12.578], [3.704, 10.429, 7.436], [3.813, 7.754, 7.888], [1.94, 10.003, 17.513], [0.26, 5.964, 10.77], [9.352, 4.511, 7.326], [2.787, 3.875, 6.022], [0.515, 2.135, 11.984], [4.206, 8.718, 5.542], [1.45, 8.55, 13.793], [10.32, 9.936, 9.05], [7.488, 5.065, 18.328], [10.448, 8.566, 14.43], [0.49, 0.7, 11.169], [7.197, 1.58, 5.383], [8.402, 10.492, 10.798], [3.568, 3.456, 9.091], [6.46, 5.989, 11.75], [8.646, 0.603, 7.376], [3.516, 4.142, 10.545], [1.56, 3.396, 6.97], [2.054, 3.38, 8.515], [3.569, 8.035, 9.489], [8.324, 6.03, 13.751], [0.97, 7.359, 11.125], [2.768, 3.529, 15.922], [3.613, 9.59, 9.999], [7.62, 7.162, 7.681], [9.89, 1.242, 5.14], [4.726, 0.668, 8.466], [6.815, 10.018, 10.685], [2.144, 2.466, 12.168], [8.622, 8.436, 7.678], [9.976, 10.057, 10.604], [7.107, 6.634, 9.136], [3.972, 1.831, 9.414], [1.602, 7.377, 12.653], [9.582, 4.357, 8.922], [0.354, 4.46, 6.691], [10.382, 8.598, 11.212], [4.675, 0.869, 5.206], [4.265, 4.461, 6.375], [9.724, 3.276, 17.182], [3.661, 10.243, 5.81], [2.106, 7.52, 9.989], [8.454, 5.859, 7.097], [7.491, 1.655, 19.069], [5.608, 1.663, 7.543], [7.011, 3.792, 13.228], [6.298, 7.531, 6.794], [7.41, 8.421, 18.985], [6.474, 1.564, 22.858], [1.94, 9.996, 13.224], [5.036, 1.563, 21.332], [0.575, 4.824, 17.314], [10.292, 5.058, 21.328], [6.148, 10.312, 21.045], [8.919, 5.057, 22.796], [3.622, 6.818, 20.853], [10.286, 1.562, 21.329], [10.138, 1.914, 13.293], [5.034, 8.564, 21.338], [3.62, 10.316, 20.85], [7.621, 10.311, 22.43], [8.88, 3.303, 20.845], [5.918, 8.396, 17.511], [7.624, 6.811, 22.43], [7.625, 3.308, 22.428], [1.663, 2.93, 16.979], [2.108, 5.004, 15.695], [3.663, 8.568, 22.81], [8.816, 6.942, 18.59], [5.528, 4.832, 15.286], [8.874, 6.813, 20.845], [3.473, 10.488, 18.704], [8.507, 10.204, 18.798], [1.222, 8.563, 22.857], [9.896, 5.099, 19.123], [2.371, 6.813, 22.434], [8.57, 3.396, 18.764], [6.157, 3.311, 21.037], [9.991, 1.442, 19.203], [10.024, 6.47, 16.761], [3.137, 3.468, 18.883], [0.908, 3.31, 21.037], [6.48, 5.059, 22.858], [0.73, 1.168, 17.603], [9.433, 0.142, 17.009], [2.52, 8.358, 15.022], [2.373, 3.311, 22.431], [6.96, 8.43, 10.876], [5.217, 8.882, 15.691], [0.9, 6.813, 21.044], [9.908, 8.589, 19.103], [0.898, 10.314, 21.044], [8.898, 7.287, 15.137], [2.369, 10.314, 22.434], [8.915, 8.563, 22.8], [4.66, 8.862, 19.002], [6.038, 9.512, 13.996], [3.664, 1.563, 22.806], [3.63, 3.309, 20.849], [5.69, 4.854, 17.394], [6.149, 6.814, 21.046], [1.228, 5.06, 22.857], [10.285, 8.564, 21.33], [5.04, 5.06, 21.333], [5.937, 10.492, 11.969], [6.428, 2.712, 17.029], [5.05, 7.937, 13.265], [8.871, 10.314, 20.843], [4.824, 4.682, 19.184], [2.228, 1.602, 19.055], [6.475, 8.562, 22.86], [1.934, 4.949, 18.705], [6.674, 10.446, 17.583], [1.222, 1.566, 22.859], [4.926, 1.563, 19.104], [2.9, 10.462, 15.489], [4.943, 6.659, 17.048], [3.668, 5.062, 22.802], [8.914, 1.558, 22.803], [9.363, 0.366, 14.733], [3.581, 0.442, 11.847], [7.689, 7.401, 16.742], [3.496, 4.837, 13.128], [3.994, 3.661, 17.017], [3.242, 2.481, 14.831], [4.14, 6.547, 14.653], [4.159, 0.626, 16.879], [5.654, 2.626, 14.482], [4.37, 0.291, 14.012], [7.147, 0.895, 14.52], [4.587, 2.507, 12.313]]}, "structure_after_r2SCAN": {"cell_angstrom": [10.5, 10.5, 28.0], "elements": "Si O O Si Si Si Si O O Si Si O Si O O O O O O Si O O Si O O O O Si O Si O Si O O O O O O Si O O O Si O Si O Si Si O Si O Si Si O O Si O O O O O O O Si O Si O O O O O O O O O Hf Hf Hf O O O Hf O Hf O Hf O Hf Hf Hf O O O Hf O O Hf Hf O O Hf Hf O O O Hf O O Hf O O Hf O O O O O Hf Hf O O Hf O O Hf O O Hf Hf O O O O O O O O O O O Hf O O O Th Th O O O O Th O Th O O O", "tags": "000110000011010101110110011001011111011101001111100011011110010010101010121212222212222122112112112121211122111211212122112212222111211211211122111111111111", "positions_angstrom": [[0.76, 0.581, 5.833], [4.452, 4.374, 7.999], [8.65, 3.185, 6.722], [3.44, 3.718, 12.048], [9.93, 4.825, 10.421], [4.683, 7.5, 6.533], [5.706, 1.906, 5.926], [0.191, 9.733, 6.54], [2.17, 0.05, 5.181], [8.631, 1.666, 6.133], [6.331, 7.124, 10.515], [4.758, 7.339, 10.236], [9.533, 9.768, 7.682], [7.95, 9.03, 14.244], [4.379, 6.017, 5.92], [0.306, 3.634, 11.016], [1.183, 1.844, 6.758], [0.892, 0.984, 15.377], [8.63, 4.945, 11.307], [6.05, 1.513, 17.853], [5.341, 3.475, 5.661], [6.096, 10.509, 9.24], [7.624, 5.223, 12.525], [3.704, 10.429, 7.436], [3.813, 7.754, 7.888], [1.844, 10.164, 17.274], [0.236, 6.234, 10.557], [9.352, 4.511, 7.326], [2.787, 3.875, 6.022], [0.548, 2.326, 11.887], [4.206, 8.718, 5.542], [1.442, 8.685, 13.717], [10.336, 9.947, 9.034], [7.407, 5.133, 18.146], [10.456, 8.687, 14.374], [0.503, 0.94, 10.991], [7.197, 1.58, 5.383], [8.437, 10.646, 10.775], [3.57, 3.482, 9.084], [6.468, 6.095, 11.75], [8.646, 0.603, 7.376], [3.512, 4.238, 10.503], [1.56, 3.396, 6.97], [2.054, 3.38, 8.515], [3.635, 8.188, 9.449], [8.351, 6.114, 13.695], [0.974, 7.559, 11.083], [2.654, 3.613, 15.739], [3.782, 9.788, 9.8], [7.62, 7.162, 7.681], [9.89, 1.242, 5.14], [4.726, 0.668, 8.466], [6.872, 10.116, 10.614], [2.184, 2.549, 12.123], [8.622, 8.436, 7.678], [10.002, 10.231, 10.566], [7.104, 6.674, 9.143], [4.002, 1.885, 9.409], [1.596, 7.47, 12.612], [9.582, 4.357, 8.922], [0.354, 4.46, 6.691], [10.428, 8.821, 11.27], [4.675, 0.869, 5.206], [4.265, 4.461, 6.375], [9.682, 3.307, 17.025], [3.661, 10.243, 5.81], [2.159, 7.826, 10.023], [8.454, 5.859, 7.097], [7.338, 1.742, 18.884], [5.608, 1.663, 7.543], [7.088, 3.847, 13.122], [6.298, 7.531, 6.794], [7.298, 8.484, 18.842], [6.314, 1.643, 22.677], [1.87, 10.138, 13.1], [4.876, 1.642, 21.151], [0.499, 4.912, 17.159], [10.131, 5.137, 21.147], [5.988, 10.391, 20.864], [8.758, 5.136, 22.615], [3.462, 6.897, 20.672], [10.126, 1.641, 21.148], [10.092, 2.085, 13.127], [4.873, 8.643, 21.157], [3.46, 10.395, 20.668], [7.461, 10.39, 22.249], [8.72, 3.382, 20.664], [5.826, 8.46, 17.402], [7.464, 6.889, 22.249], [7.464, 3.386, 22.247], [1.63, 3.024, 16.879], [1.949, 5.054, 15.49], [3.502, 8.647, 22.629], [8.732, 7.018, 18.426], [5.587, 4.99, 15.131], [8.714, 6.892, 20.664], [3.332, 10.567, 18.536], [8.375, 10.288, 18.619], [1.062, 8.642, 22.676], [9.791, 5.159, 18.95], [2.211, 6.892, 22.253], [8.471, 3.451, 18.588], [5.997, 3.39, 20.856], [9.831, 1.54, 19.038], [9.976, 6.576, 16.63], [3.052, 3.534, 18.676], [0.747, 3.389, 20.856], [6.319, 5.138, 22.677], [0.591, 1.31, 17.455], [9.321, 0.231, 16.846], [2.556, 8.558, 14.898], [2.213, 3.389, 22.25], [7.068, 8.529, 10.838], [5.292, 8.852, 15.512], [0.74, 6.891, 20.863], [9.792, 8.681, 18.922], [0.738, 10.392, 20.862], [8.885, 7.415, 15.035], [2.209, 10.393, 22.253], [8.754, 8.641, 22.619], [4.519, 8.943, 18.839], [6.044, 9.632, 13.874], [3.504, 1.642, 22.625], [3.469, 3.388, 20.668], [5.614, 4.959, 17.231], [5.989, 6.892, 20.865], [1.067, 5.139, 22.676], [10.125, 8.642, 21.149], [4.88, 5.139, 21.152], [5.955, 10.602, 11.861], [6.308, 2.783, 16.847], [5.004, 8.12, 13.074], [8.71, 10.392, 20.662], [4.716, 4.743, 18.998], [2.089, 1.673, 18.91], [6.314, 8.641, 22.679], [1.855, 5.03, 18.54], [6.555, 10.505, 17.439], [1.062, 1.645, 22.678], [4.782, 1.653, 18.924], [2.799, 10.741, 15.33], [4.824, 6.746, 16.913], [3.508, 5.14, 22.621], [8.754, 1.636, 22.622], [9.314, 0.501, 14.564], [3.609, 0.542, 11.778], [7.628, 7.501, 16.595], [3.548, 4.881, 13.113], [3.917, 3.806, 16.772], [3.116, 2.456, 14.738], [4.176, 6.733, 14.537], [4.134, 0.696, 16.736], [5.65, 2.778, 14.374], [4.367, 0.399, 13.908], [7.093, 1.022, 14.405], [4.611, 2.592, 12.225]]}, "run_times": ["melt and quench of 2 cells with the learned potential PET-MAD, 64 runs (156 atoms): 2,173 to 4,870 s each on 4 vCPUs (AMD EPYC, Intel Xeon).", "r²SCAN relaxation, 128 runs (156 atoms): 116 to 802 s each on 16 vCPUs (AMD EPYC, Intel Xeon).", "HSE06 single point, 4 runs (156 atoms): 356 to 681 s each on 16 vCPUs (AMD EPYC, Intel Xeon)."]}